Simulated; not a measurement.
{"formula": "Sr3GeN3", "space_group": "R-3", "property": "infrared spectrum", "method": {"name": "r²SCAN, from the harmonic vibrations at Γ and the Born charges", "program": "dft", "known_error": "In our tests of r²SCAN on 200 measured infrared and Raman lines of 41 crystals, half of the frequencies were within 1.6% and nine in ten within 7%, soft ones worst, but no intensity was compared with a measurement."}, "notes": ["By symmetry, the optical modes are 7Ag + 7Eg, seen in Raman spectra alone; and 6Au + 6Eu, seen in infrared spectra alone.", "Only a few kinds of bond are examined in naming a mode's motion, so it may also stretch others.", "The lines are at their harmonic, transverse frequencies. Stability away from Γ wasn't calculated. Intensities are areas, averaged over directions and for a mole of the formula as it's written. A relative one has the largest as 100, and is null where symmetry forbids the line. Brackets give the direction of the field that is absorbed. Only the main shares of the kinetic energy are given."], "caution": "Some of these results are doubtful; see the notes after them.", "structure": {"cell": {"a": 9.677, "c": 9.803}, "sites": [["Sr", "18f", 0.0504, 0.2801, 0.1723], ["Ge", "6c", 0, 0, 0.3698], ["N", "18f", 0.0408, 0.2051, 0.6927]], "relaxed_in": "r²SCAN", "starting_structure": "a calculated one from the Open Quantum Materials Database"}, "values": {"infrared_active_lines": 12, "strongest_line_cm-1": 527, "its_intensity_km_per_mol": 1808, "total_intensity_km_per_mol": 6746, "highest_polar_longitudinal_frequency_cm-1": 609, "lines": [{"frequency_cm-1": 90, "symmetry": "Au (∥ c)", "relative_intensity": 0, "raman_active": false, "kinetic_energy": "Sr 96%"}, {"frequency_cm-1": 104, "symmetry": "Ag", "relative_intensity": null, "raman_active": true, "kinetic_energy": "Sr 100%"}, {"frequency_cm-1": 110, "symmetry": "Eg", "relative_intensity": null, "raman_active": true, "kinetic_energy": "Sr 97%"}, {"frequency_cm-1": 114, "symmetry": "Eu (⊥ c)", "relative_intensity": 2, "raman_active": false, "kinetic_energy": "Sr 89%"}, {"frequency_cm-1": 118, "symmetry": "Ag", "relative_intensity": null, "raman_active": true, "kinetic_energy": "Sr 91%"}, {"frequency_cm-1": 136, "symmetry": "Eu (⊥ c)", "relative_intensity": 4, "raman_active": false, "kinetic_energy": "Sr 79%, Ge 16%"}, {"frequency_cm-1": 146, "symmetry": "Eg", "relative_intensity": null, "raman_active": true, "kinetic_energy": "Sr 83%"}, {"frequency_cm-1": 148, "symmetry": "Au (∥ c)", "relative_intensity": 3, "raman_active": false, "kinetic_energy": "Sr 60%, Ge 34%"}, {"frequency_cm-1": 153, "symmetry": "Ag", "relative_intensity": null, "raman_active": true, "kinetic_energy": "Sr 95%"}, {"frequency_cm-1": 179, "symmetry": "Eg", "relative_intensity": null, "raman_active": true, "kinetic_energy": "Sr 79%, Ge 17%"}, {"frequency_cm-1": 190, "symmetry": "Eu (⊥ c)", "relative_intensity": 35, "raman_active": false, "kinetic_energy": "Sr 55%, Ge 33%"}, {"frequency_cm-1": 195, "symmetry": "Au (∥ c)", "relative_intensity": 13, "raman_active": false, "kinetic_energy": "Sr 69%, Ge 24%"}, {"frequency_cm-1": 204, "symmetry": "Eg", "relative_intensity": null, "raman_active": true, "kinetic_energy": "Ge 39%, Sr 38%, N 23%"}, {"frequency_cm-1": 225, "symmetry": "Ag", "relative_intensity": null, "raman_active": true, "kinetic_energy": "Ge 57%, N 30%", "motion": "stretches Ge–Ge"}, {"frequency_cm-1": 295, "symmetry": "Eu (⊥ c)", "relative_intensity": 22, "raman_active": false, "kinetic_energy": "N 92%", "motion": "bends Ge₂N₆ groups"}, {"frequency_cm-1": 299, "symmetry": "Au (∥ c)", "relative_intensity": 20, "raman_active": false, "kinetic_energy": "N 91%", "motion": "bends Ge₂N₆ groups"}, {"frequency_cm-1": 307, "symmetry": "Eg", "relative_intensity": null, "raman_active": true, "kinetic_energy": "N 83%", "motion": "bends Ge₂N₆ groups"}, {"frequency_cm-1": 322, "symmetry": "Ag", "relative_intensity": null, "raman_active": true, "kinetic_energy": "N 93%", "motion": "turns Ge₂N₆ groups"}, {"frequency_cm-1": 351, "symmetry": "Au (∥ c)", "relative_intensity": 77, "raman_active": false, "kinetic_energy": "N 84%", "motion": "bends Ge₂N₆ groups"}, {"frequency_cm-1": 389, "symmetry": "Eu (⊥ c)", "relative_intensity": 95, "raman_active": false, "kinetic_energy": "N 87%", "motion": "bends Ge₂N₆ groups"}, {"frequency_cm-1": 394, "symmetry": "Ag", "relative_intensity": null, "raman_active": true, "kinetic_energy": "N 76%, Ge 24%", "motion": "bends Ge₂N₆ groups"}, {"frequency_cm-1": 443, "symmetry": "Eg", "relative_intensity": null, "raman_active": true, "kinetic_energy": "N 98%", "motion": "bends Ge₂N₆ groups"}, {"frequency_cm-1": 527, "symmetry": "Eu (⊥ c)", "relative_intensity": 100, "raman_active": false, "kinetic_energy": "N 89%", "motion": "stretches Ge–N antisymmetrically"}, {"frequency_cm-1": 528, "symmetry": "Eg", "relative_intensity": null, "raman_active": true, "kinetic_energy": "N 88%", "motion": "stretches Ge–N antisymmetrically"}, {"frequency_cm-1": 566, "symmetry": "Au (∥ c)", "relative_intensity": 3, "raman_active": false, "kinetic_energy": "N 100%", "motion": "stretches Ge–N symmetrically"}, {"frequency_cm-1": 591, "symmetry": "Ag", "relative_intensity": null, "raman_active": true, "kinetic_energy": "N 97%", "motion": "stretches Ge–N symmetrically"}]}, "ground_state": {"method": "r²SCAN", "program": "dft", "energy_above_hull_meV_per_atom": 0, "magnetic_order": "none"}, "notes_on_the_results": {"notes": ["The second strongest line, at 389 cm⁻¹, is 95% as strong as the strongest, so a small error could make them change places.", "The Born charges, as means over directions and each element's atoms, are 2.33 for Sr, 2.10 for Ge and −3.03 for N. A line's dipole needn't follow from the mean Born charges, since their principal values run from 1.61 to 2.95 for Sr and from −3.84 to −2.50 for N.", "The remaining notes are on the crystal's structure and ground state.", "In r²SCAN, a gap as narrow as this crystal's is often half the real one, or less."]}, "run_times": {"this_property": ["r²SCAN DFPT Γ-point phonons, permittivity and Born charges with their ground state (14 atoms, 160 k-points, further k-points of its own for the field's response): 89 s on 16 vCPUs (AMD EPYC)."]}}